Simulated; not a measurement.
{"formula": "CuMg3O4", "space_group": "Cmmm", "property": "dielectric response", "method": {"name": "r²SCAN finite displacements for the vibrations and the Born charges, by forces and Berry phases, and HSE06 perturbation theory for the electronic permittivity, at 0 K, in its magnetic order", "program": "dft", "known_error": "In our tests of this method on magnetic insulators in which HSE06 gave a value, most of them with a U, the electronic permittivity was typically 5% from the measured one (12 crystals, whose mean errors reached 10%), and the static one typically 7% (15, many measured at room temperature, whose mean errors reached 21%)."}, "notes": ["Perturbation theory here doesn't take r²SCAN with spin, so the electronic permittivity is HSE06's, on the same structure.", "The indices and the reflectance, at normal incidence, hold well below the gap and above the vibrations, and the polarisability is by Clausius and Mossotti's relation. A single permittivity is a mean over directions, and the single index and the reflectance follow from the mean electronic permittivity. The principal indices are listed lowest first, and the birefringence is their spread.", "Tensors have x along a and y in the plane of a and b, and a Born tensor is that of the atom at its site's listed position, with a row for each direction of the field. An element's sites are numbered in the structure's order.", "The listed frequencies are harmonic, at Γ and transverse, with each degenerate set given once. Stability away from Γ wasn't calculated.", "The remaining notes are on the crystal's structure and ground state.", "r²SCAN can choose the wrong magnetic order, or give one to a crystal that really has none."], "caution": "Some of these results are doubtful; see the notes after them.", "values": {"static_permittivity": 11.8, "electronic_permittivity": 3.51, "ionic_permittivity": 8.28, "refractive_index": 1.87, "principal_refractive_indices": [1.858, 1.862, 1.901], "birefringence": 0.043, "reflectance_below_the_gap": 0.092, "electronic_polarisability_Å3_per_formula_unit": 8.15, "static_permittivity_tensor": [[12.7, 0, 0], [0, 9.46, 0], [0, 0, 13.3]], "electronic_permittivity_tensor": [[3.47, 0, 0], [0, 3.61, 0], [0, 0, 3.45]], "born_charges_e": [{"site": "Cu", "mean": 1.83, "tensor": [[1.64, 0, 0], [0, 1.89, 0], [0, 0, 1.95]]}, {"site": "Mg1", "mean": 2.3, "tensor": [[2.36, 0, 0], [0, 2.49, 0], [0, 0, 2.05]]}, {"site": "Mg2", "mean": 2.01, "tensor": [[2.0, 0.31, 0], [0.52, 2.02, 0], [0, 0, 2.0]]}, {"site": "O1", "mean": -2.11, "tensor": [[-2.24, 0, 0], [0, -1.83, 0], [0, 0, -2.25]]}, {"site": "O2", "mean": -1.96, "tensor": [[-1.76, 0, 0], [0, -2.38, 0], [0, 0, -1.75]]}], "infrared_active_frequencies_cm-1": [158, 213, 244, 266, 280, 359, 366, 366, 409, 423, 450, 488, 504, 585], "permittivity_that_each_adds": [0.67, 0.34, 0.05, 0.4, 0.48, 2.22, 1.98, 0.13, 0.01, 0.14, 1.47, 0.1, 0.3, 0.0], "other_optical_frequencies_cm-1": [121, 246, 325, 371, 386, 559, 581], "highest_polar_longitudinal_frequency_cm-1": 733}, "structure": {"cell": {"a": 6.068, "b": 8.168, "c": 3.023}, "sites": [["Cu", "2a", 0, 0, 0], ["Mg", "2b", 0.5, 0, 0], ["Mg", "4f", 0.25, 0.25, 0.5], ["O", "4h", 0.267, 0, 0.5], ["O", "4i", 0, 0.2416, 0]], "relaxed_in": "r²SCAN", "starting_structure": "a calculated one from the Alexandria database"}, "ground_state": {"method": "r²SCAN", "program": "dft", "energy_above_hull_meV_per_atom": 64, "magnetic_order": "antiferromagnetic"}, "notes_on_the_results": {"notes": ["Of the 8.28 that the ions add to the mean permittivity, 2.22 comes from the vibration at 359 cm⁻¹ (kinetic energy 54% O and 45% Mg), 1.98 from that at 366 cm⁻¹ (60% O and 40% Mg) and 1.47 from that at 450 cm⁻¹ (59% Mg and 40% O). The lowest vibration that adds 0.1 or more is at 158 cm⁻¹ (67% Cu, 19% Mg and 14% O), and adds 0.67. The polar vibrations' mean frequency, weighted by what each adds and taken over inverse squares, is 304 cm⁻¹.", "The lowest optical vibration's kinetic energy is 100% O, and the highest one's 90% O.", "Where the gap without exact exchange is narrow or closed, as it is here, HSE06's electronic permittivity can be far off.", "Whether it has a gap depends on its magnetic state, since it is a metal in at least one other that was tried.", "The structure's symmetry forbids piezoelectricity.", "For comparison, the crystal was relaxed again and calculated wholly in PBEsol, with a U of 7 eV on Cu. Its volume there is 0.3% larger. Its gap on the k-mesh is then 1.23 eV. That gives a mean electronic permittivity of 4.35 and a static one of 12.9, with the lowest vibration at 118 cm⁻¹. That relaxation, and any run in PBEsol with phonons or Berry phases, count in this record's times, but not in its values.", "The remaining notes are on the crystal's structure and ground state.", "Another structure of this formula, one from the Materials Project in space group Pm-3m, lies 33 meV per atom below the crystal.", "Without a U, the gap in r²SCAN of a compound with moments on an open d shell can be several times too narrow."]}, "run_times": {"this_property": ["r²SCAN finite-difference Γ-point phonons with their ground state (16 atoms, 264 k-points, spin-polarised): 3.7 min on 16 vCPUs (Intel Xeon).", "r²SCAN single point with Berry-phase polarisation, 13 runs (16 atoms, 360 k-points, spin-polarised): 9 to 50 s each on 16 vCPUs, summing to 6.9 min.", "HSE06 single point (16 atoms, 60 k-points, spin-polarised): 24 s on 16 vCPUs (Intel Xeon).", "HSE06 DFPT permittivity and Born charges with their ground state (16 atoms, 60 k-points, further k-points of its own for the field's response, spin-polarised): 1.9 min on 32 vCPUs (AMD EPYC).", "PBEsol+U single point, 5 runs (16 atoms, spin-polarised): from 6 s (36 k-points, light settings) to 17 s (264 k-points) on 4 vCPUs (AMD EPYC), summing to 49 s.", "PBEsol+U search for the lowest filling of the orbitals, 2 runs (16 atoms, 20 k-points, spin-polarised, light settings): 6 to 25 s each on 4 vCPUs (AMD EPYC).", "PBEsol+U relaxation (16 atoms, 60 k-points, spin-polarised, 6 steps): 18 s on 4 vCPUs (AMD EPYC).", "PBEsol+U single point with band energies (16 atoms, 264 k-points, bands at 103 k-points, spin-polarised): 9 s on 16 vCPUs (AMD EPYC).", "PBEsol+U single point with band energies, 2 runs (16 atoms, 264 k-points, spin-polarised): 13 s (bands at 16 k-points) and 17 s (bands at 13 k-points) on 4 vCPUs (AMD EPYC).", "PBEsol+U DFPT Γ-point phonons, permittivity and Born charges with their ground state (16 atoms, 144 k-points, further k-points of its own for the field's response, spin-polarised): 50 s on 16 vCPUs (AMD EPYC).", "Together these used 4.3 vCPU-hours."]}}